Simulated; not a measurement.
{"formula": "KBe2VF8", "space_group": "R-3", "property": "refractive index and optical absorption", "method": {"name": "r²SCAN+U by independent particles, moved to HSE06's gap, without excitons, local fields, phonons or spin–orbit coupling", "program": "dft", "known_error": "We have no test on magnets, and in our tests on 54 other crystals with direct gaps over 1.2 eV, it missed the refractive index measured below the gap by 3% on average."}, "notes": ["In a magnet one shift for all transitions is crude, and those within an ion's own shell, which colour many such crystals, are missing.", "The onsets share the error of HSE06's gap. In our tests on 44 magnetic insulators of 3d metals, HSE06 missed the measured gap, mostly an edge of absorption, by 0.7 eV on average, and was usually too wide.", "Coordinates of k are in the reciprocal axes of the conventional cell.", "The remaining notes are on the crystal's structure and ground state.", "In our tests on five chlorides and bromides, the gap in r²SCAN with a U was up to 1.5 eV too narrow. We have tested no fluoride, whose gap may be several eV too narrow.", "r²SCAN+U can choose the wrong magnetic order, or give one to a crystal that really has none."], "caution": "The crystal's structure or ground state is in some doubt; see the notes after the results.", "structure": {"cell": {"a": 4.767, "c": 23.158}, "sites": [["K", "3a", 0, 0, 0], ["Be", "6c", 0, 0, 0.2415], ["V", "3b", 0, 0, 0.5], ["F", "6c", 0, 0, 0.3052], ["F", "18f", 0.0134, 0.3739, 0.8831]], "relaxed_in": "r²SCAN+U (U = 1 eV on V)", "starting_structure": "a calculated one from the Alexandria database"}, "values": {"refractive_index_at_long_wavelengths": 1.41, "electronic_permittivity": 1.99, "refractive_index_at_589_nm": 1.42, "birefringence_at_long_wavelengths": 0.003, "birefringence_at_589_nm": 0.004, "abbe_number": 85, "onset_of_direct_absorption_at_1_per_μm_eV": 6.02, "onset_above_band_gap_eV": 2.2, "onset_of_direct_absorption_at_10_per_μm_eV": 7.41, "direct_absorption_at_589_nm_per_μm": 0, "efficiency_of_an_ideal_solar_cell_0.5_μm_thick_by_direct_absorption_percent": 0.0}, "ground_state": {"method": "r²SCAN+U", "program": "dft", "energy_above_hull_meV_per_atom": 19, "magnetic_order": "ferromagnetic", "kind_of_order_is_decided_in_this_method": false}, "notes_on_the_results": {"notes": ["Every transition is moved up by 1.85 eV, which makes the least direct gap 3.83 eV, as in HSE06. That is also its band gap, to within 0.02 eV.", "The transition across r²SCAN+U's least direct gap, at the zone-boundary point k = (0.5, 0, 0.5), is forbidden or nearly so: its Kane energy 2|p|²/m is under 0.01 eV. No transition at that point up to 3.0 eV higher has a mean Kane energy of 1 eV.", "Direct absorption that is under 1 per μm, but can still matter in a thick piece, begins at the least direct gap of 3.83 eV.", "The polarisations' onsets lie close together: their spread, from where one reaches 1 per μm to where all do, is 0.03 eV.", "Up to 11 eV, the mean ε₂, smoothed by 0.1 eV, has 5 peaks, of which the lowest in energy and the most prominent are 0.14 at 6.1 eV, 0.43 at 7.6 eV, 1.0 at 9.8 eV and 1.2 at 10.7 eV.", "The remaining notes are on the crystal's structure and ground state.", "The magnetic order is undecided, since the lowest states are too close to rank with confidence."]}, "run_times": {"this_property": ["HSE06 single point with band energies (12 atoms, 49 k-points, bands at 4 k-points, spin-polarised): 12 s on 16 vCPUs (AMD EPYC).", "r²SCAN+U single point with independent-particle optics (12 atoms, 256 k-points, 82 bands, k·p interpolation between the k-points, spin-polarised): 11 s on 16 vCPUs (AMD EPYC).", "r²SCAN+U single point with independent-particle optics (12 atoms, 256 k-points, 1 k-point for the optics, 23 empty bands, spin-polarised): 18 s on 16 vCPUs (Intel Xeon).", "Together these used 11 vCPU-minutes."]}}